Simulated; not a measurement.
{"formula": "Sm(SeO3)Cl", "space_group": "Pnma", "property": "shifts of the vibrations at Γ with pressure", "method": {"name": "harmonic modes at Γ, from force constants by perturbation theory in r²SCAN, in cells with 2% less and more volume, with the shape and atoms relaxed", "program": "Our DFT code, with our own scripts for the modes and their slopes", "known_error": "In our tests on 14 insulators without moments, half of 62 measured slopes, all under 10 cm⁻¹ per GPa, were met within 0.4, and nine in ten within 1.1."}, "notes": ["A Grüneisen parameter is −d ln ν/d ln V, and a slope is that times the frequency over the bulk modulus, both at zero pressure and 0 K.", "Under 50 cm⁻¹ neither a Grüneisen parameter nor a slope counts as a value, since a small error in the forces can change them much.", "In our tests, two codes' Grüneisen parameters differed by up to 0.15 for lines above 170 cm⁻¹, and mostly by up to 0.4 for those from 90 to 150, and none under 90 was compared. For a line near 90 cm⁻¹ that pressure softens fast, they were −5.9 and −4.4.", "Polar modes are taken at their transverse frequencies.", "Our tests of these vibrations against measurement had no crystal with a partly filled 4f shell in the core.", "The remaining notes are on the crystal's structure and ground state.", "Sm is calculated as trivalent, with its 4f electrons held in the core, so their moment and levels are left out. Its PAW file is pslibrary's, regenerated with an added f projector that was set by agreement with VASP.", "Sm's empty 4f level may really lie below the conduction band, and narrow the gap.", "The gap in r²SCAN is usually too narrow, unless a real 4f level lies inside it."], "structure": {"cell": {"a": 7.38, "b": 7.104, "c": 8.974}, "sites": [["Sm", "4c", 0.1087, 0.25, 0.0382], ["Se", "4c", 0.213, 0.25, 0.6308], ["Cl", "4c", 0.4438, 0.25, 0.1823], ["O", "4c", 0.2519, 0.25, 0.8145], ["O", "8d", 0.143, 0.5754, 0.0688]], "relaxed_in": "r²SCAN", "starting_structure": "a calculated one from the Materials Project"}, "values": {"highest_mode_slope_cm-1_per_GPa": 2.2, "highest_mode_gruneisen_parameter": 0.07, "least_gruneisen_parameter_of_modes_from_50_cm-1": -3.3, "modes": [{"frequency_cm-1": 36, "symmetry": "Au", "allowed_in": "neither Raman nor infrared", "gruneisen_parameter": null, "slope_cm-1_per_GPa": null, "kinetic_energy_and_motion": "Sm 44%, Se 36%"}, {"frequency_cm-1": 53, "symmetry": "B2g", "allowed_in": "Raman", "gruneisen_parameter": -0.3, "slope_cm-1_per_GPa": -0.5, "kinetic_energy_and_motion": "Sm 40%, Se 27%, Cl 19%"}, {"frequency_cm-1": 57, "symmetry": "Ag", "allowed_in": "Raman", "gruneisen_parameter": -1.5, "slope_cm-1_per_GPa": -3.0, "kinetic_energy_and_motion": "Se 46%, O 22%, Sm 21%; shifts SeO₃ groups"}, {"frequency_cm-1": 61, "symmetry": "B3g", "allowed_in": "Raman", "gruneisen_parameter": -1.8, "slope_cm-1_per_GPa": -3.6, "kinetic_energy_and_motion": "Cl 86%"}, {"frequency_cm-1": 62, "symmetry": "B1u", "allowed_in": "infrared", "gruneisen_parameter": 0.2, "slope_cm-1_per_GPa": 0.5, "kinetic_energy_and_motion": "Sm 47%, Se 24%, O 16%"}, {"frequency_cm-1": 62, "symmetry": "Au", "allowed_in": "neither Raman nor infrared", "gruneisen_parameter": -0.3, "slope_cm-1_per_GPa": -0.7, "kinetic_energy_and_motion": "Cl 86%"}, {"frequency_cm-1": 62, "symmetry": "B2u", "allowed_in": "infrared", "gruneisen_parameter": -3.3, "slope_cm-1_per_GPa": -7.0, "kinetic_energy_and_motion": "Cl 54%, O 43%"}, {"frequency_cm-1": 71, "symmetry": "B1g", "allowed_in": "Raman", "gruneisen_parameter": -0.6, "slope_cm-1_per_GPa": -1.4, "kinetic_energy_and_motion": "Cl 94%"}, {"frequency_cm-1": 76, "symmetry": "B3u", "allowed_in": "infrared", "gruneisen_parameter": 0.2, "slope_cm-1_per_GPa": 0.5, "kinetic_energy_and_motion": "Se 40%, Sm 25%, Cl 21%"}, {"frequency_cm-1": 81, "symmetry": "Ag", "allowed_in": "Raman", "gruneisen_parameter": 0.1, "slope_cm-1_per_GPa": 0.2, "kinetic_energy_and_motion": "Sm 72%"}, {"frequency_cm-1": 89, "symmetry": "B3g", "allowed_in": "Raman", "gruneisen_parameter": -0.9, "slope_cm-1_per_GPa": -2.7, "kinetic_energy_and_motion": "O 37%, Se 34%, Sm 26%"}, {"frequency_cm-1": 92, "symmetry": "B2u", "allowed_in": "infrared", "gruneisen_parameter": -2.0, "slope_cm-1_per_GPa": -6.3, "kinetic_energy_and_motion": "O 57%, Cl 32%; turns SeO₃ groups"}, {"frequency_cm-1": 93, "symmetry": "B1g", "allowed_in": "Raman", "gruneisen_parameter": -0.2, "slope_cm-1_per_GPa": -0.5, "kinetic_energy_and_motion": "Se 48%, Sm 27%, O 21%"}, {"frequency_cm-1": 101, "symmetry": "Ag", "allowed_in": "Raman", "gruneisen_parameter": 3.7, "slope_cm-1_per_GPa": 12.8, "kinetic_energy_and_motion": "Cl 72%"}, {"frequency_cm-1": 103, "symmetry": "B2g", "allowed_in": "Raman", "gruneisen_parameter": 1.6, "slope_cm-1_per_GPa": 5.7, "kinetic_energy_and_motion": "O 43%, Se 33%, Sm 20%"}, {"frequency_cm-1": 104, "symmetry": "B1u", "allowed_in": "infrared", "gruneisen_parameter": 1.0, "slope_cm-1_per_GPa": 3.6, "kinetic_energy_and_motion": "O 47%, Se 32%, Sm 20%"}, {"frequency_cm-1": 105, "symmetry": "B3u", "allowed_in": "infrared", "gruneisen_parameter": 3.8, "slope_cm-1_per_GPa": 13.5, "kinetic_energy_and_motion": "Cl 67%, Se 20%"}, {"frequency_cm-1": 105, "symmetry": "B2g", "allowed_in": "Raman", "gruneisen_parameter": 0.9, "slope_cm-1_per_GPa": 3.1, "kinetic_energy_and_motion": "Sm 64%, Cl 20%"}, {"frequency_cm-1": 114, "symmetry": "B3g", "allowed_in": "Raman", "gruneisen_parameter": -0.4, "slope_cm-1_per_GPa": -1.4, "kinetic_energy_and_motion": "O 72%; turns SeO₃ groups"}, {"frequency_cm-1": 124, "symmetry": "B1g", "allowed_in": "Raman", "gruneisen_parameter": -1.4, "slope_cm-1_per_GPa": -5.8, "kinetic_energy_and_motion": "O 92%; turns SeO₃ groups"}, {"frequency_cm-1": 135, "symmetry": "B1u", "allowed_in": "infrared", "gruneisen_parameter": 2.7, "slope_cm-1_per_GPa": 12.5, "kinetic_energy_and_motion": "Cl 80%"}, {"frequency_cm-1": 138, "symmetry": "Au", "allowed_in": "neither Raman nor infrared", "gruneisen_parameter": 0.3, "slope_cm-1_per_GPa": 1.2, "kinetic_energy_and_motion": "O 46%, Sm 26%, Se 25%"}, {"frequency_cm-1": 141, "symmetry": "B2g", "allowed_in": "Raman", "gruneisen_parameter": 1.7, "slope_cm-1_per_GPa": 8.3, "kinetic_energy_and_motion": "Cl 60%, Sm 18%"}, {"frequency_cm-1": 151, "symmetry": "Ag", "allowed_in": "Raman", "gruneisen_parameter": 0.8, "slope_cm-1_per_GPa": 4.1, "kinetic_energy_and_motion": "Sm 79%"}, {"frequency_cm-1": 155, "symmetry": "B2u", "allowed_in": "infrared", "gruneisen_parameter": 0.6, "slope_cm-1_per_GPa": 3.1, "kinetic_energy_and_motion": "Se 38%, Sm 37%, O 23%"}, {"frequency_cm-1": 155, "symmetry": "B3u", "allowed_in": "infrared", "gruneisen_parameter": 0.4, "slope_cm-1_per_GPa": 1.9, "kinetic_energy_and_motion": "Sm 77%"}, {"frequency_cm-1": 170, "symmetry": "Au", "allowed_in": "neither Raman nor infrared", "gruneisen_parameter": -0.05, "slope_cm-1_per_GPa": -0.3, "kinetic_energy_and_motion": "O 80%; turns SeO₃ groups"}, {"frequency_cm-1": 175, "symmetry": "B2g", "allowed_in": "Raman", "gruneisen_parameter": 0.68, "slope_cm-1_per_GPa": 4.0, "kinetic_energy_and_motion": "O 43%, Sm 38%, Se 17%"}, {"frequency_cm-1": 185, "symmetry": "B1g", "allowed_in": "Raman", "gruneisen_parameter": 1.14, "slope_cm-1_per_GPa": 7.1, "kinetic_energy_and_motion": "Sm 65%, O 18%, Se 16%"}, {"frequency_cm-1": 191, "symmetry": "Ag", "allowed_in": "Raman", "gruneisen_parameter": 1.49, "slope_cm-1_per_GPa": 9.6, "kinetic_energy_and_motion": "Se 46%, O 42%"}, {"frequency_cm-1": 192, "symmetry": "B3g", "allowed_in": "Raman", "gruneisen_parameter": 0.9, "slope_cm-1_per_GPa": 5.8, "kinetic_energy_and_motion": "Sm 66%, Se 18%, O 15%"}, {"frequency_cm-1": 200, "symmetry": "B3u", "allowed_in": "infrared", "gruneisen_parameter": 1.14, "slope_cm-1_per_GPa": 7.7, "kinetic_energy_and_motion": "Sm 35%, O 32%, Se 28%"}, {"frequency_cm-1": 205, "symmetry": "B1u", "allowed_in": "infrared", "gruneisen_parameter": 0.05, "slope_cm-1_per_GPa": 0.3, "kinetic_energy_and_motion": "O 55%, Sm 39%"}, {"frequency_cm-1": 214, "symmetry": "B1u", "allowed_in": "infrared", "gruneisen_parameter": 0.9, "slope_cm-1_per_GPa": 6.5, "kinetic_energy_and_motion": "Sm 38%, Se 26%, Cl 22%"}, {"frequency_cm-1": 219, "symmetry": "B3u", "allowed_in": "infrared", "gruneisen_parameter": 0.41, "slope_cm-1_per_GPa": 3.1, "kinetic_energy_and_motion": "O 47%, Cl 34%, Se 16%"}, {"frequency_cm-1": 220, "symmetry": "Ag", "allowed_in": "Raman", "gruneisen_parameter": 0.14, "slope_cm-1_per_GPa": 1.0, "kinetic_energy_and_motion": "O 65%, Se 20%"}, {"frequency_cm-1": 224, "symmetry": "B2g", "allowed_in": "Raman", "gruneisen_parameter": 0.25, "slope_cm-1_per_GPa": 1.9, "kinetic_energy_and_motion": "Se 43%, O 38%, Sm 16%; shifts SeO₃ groups"}, {"frequency_cm-1": 228, "symmetry": "Ag", "allowed_in": "Raman", "gruneisen_parameter": 0.86, "slope_cm-1_per_GPa": 6.6, "kinetic_energy_and_motion": "Cl 85%"}, {"frequency_cm-1": 230, "symmetry": "B3u", "allowed_in": "infrared", "gruneisen_parameter": 0.82, "slope_cm-1_per_GPa": 6.4, "kinetic_energy_and_motion": "Cl 56%, O 37%"}, {"frequency_cm-1": 243, "symmetry": "B2g", "allowed_in": "Raman", "gruneisen_parameter": 0.67, "slope_cm-1_per_GPa": 5.5, "kinetic_energy_and_motion": "Cl 93%"}, {"frequency_cm-1": 246, "symmetry": "B1u", "allowed_in": "infrared", "gruneisen_parameter": 0.49, "slope_cm-1_per_GPa": 4.1, "kinetic_energy_and_motion": "Cl 68%, Se 20%"}, {"frequency_cm-1": 281, "symmetry": "Au", "allowed_in": "neither Raman nor infrared", "gruneisen_parameter": 0.71, "slope_cm-1_per_GPa": 6.8, "kinetic_energy_and_motion": "O 78%; stretches Sm–O"}, {"frequency_cm-1": 288, "symmetry": "B3g", "allowed_in": "Raman", "gruneisen_parameter": 0.69, "slope_cm-1_per_GPa": 6.7, "kinetic_energy_and_motion": "O 93%; turns SeO₃ groups"}, {"frequency_cm-1": 293, "symmetry": "B1g", "allowed_in": "Raman", "gruneisen_parameter": 0.82, "slope_cm-1_per_GPa": 8.1, "kinetic_energy_and_motion": "O 93%; turns SeO₃ groups"}, {"frequency_cm-1": 293, "symmetry": "B2u", "allowed_in": "infrared", "gruneisen_parameter": 0.73, "slope_cm-1_per_GPa": 7.2, "kinetic_energy_and_motion": "O 87%; turns SeO₃ groups"}, {"frequency_cm-1": 327, "symmetry": "Au", "allowed_in": "neither Raman nor infrared", "gruneisen_parameter": -0.03, "slope_cm-1_per_GPa": -0.3, "kinetic_energy_and_motion": "O 94%; bends SeO₃ groups"}, {"frequency_cm-1": 338, "symmetry": "B2u", "allowed_in": "infrared", "gruneisen_parameter": 0.03, "slope_cm-1_per_GPa": 0.3, "kinetic_energy_and_motion": "O 91%; bends SeO₃ groups"}, {"frequency_cm-1": 340, "symmetry": "B1g", "allowed_in": "Raman", "gruneisen_parameter": -0.08, "slope_cm-1_per_GPa": -0.9, "kinetic_energy_and_motion": "O 88%; bends SeO₃ groups"}, {"frequency_cm-1": 341, "symmetry": "B3g", "allowed_in": "Raman", "gruneisen_parameter": -0.05, "slope_cm-1_per_GPa": -0.6, "kinetic_energy_and_motion": "O 90%; bends SeO₃ groups"}, {"frequency_cm-1": 416, "symmetry": "Ag", "allowed_in": "Raman", "gruneisen_parameter": 0.16, "slope_cm-1_per_GPa": 2.3, "kinetic_energy_and_motion": "O 74%, Se 24%; bends SeO₃ groups"}, {"frequency_cm-1": 427, "symmetry": "B3u", "allowed_in": "infrared", "gruneisen_parameter": 0.14, "slope_cm-1_per_GPa": 2.0, "kinetic_energy_and_motion": "O 71%, Se 26%; bends SeO₃ groups"}, {"frequency_cm-1": 431, "symmetry": "B1u", "allowed_in": "infrared", "gruneisen_parameter": 0.26, "slope_cm-1_per_GPa": 3.7, "kinetic_energy_and_motion": "O 80%, Se 18%; bends SeO₃ groups"}, {"frequency_cm-1": 432, "symmetry": "B2g", "allowed_in": "Raman", "gruneisen_parameter": 0.26, "slope_cm-1_per_GPa": 3.8, "kinetic_energy_and_motion": "O 82%, Se 16%; bends SeO₃ groups"}, {"frequency_cm-1": 484, "symmetry": "Ag", "allowed_in": "Raman", "gruneisen_parameter": 0.27, "slope_cm-1_per_GPa": 4.5, "kinetic_energy_and_motion": "O 85%, Se 15%; bends SeO₃ groups"}, {"frequency_cm-1": 502, "symmetry": "B2g", "allowed_in": "Raman", "gruneisen_parameter": 0.28, "slope_cm-1_per_GPa": 4.8, "kinetic_energy_and_motion": "O 83%, Se 17%; bends SeO₃ groups"}, {"frequency_cm-1": 505, "symmetry": "B3u", "allowed_in": "infrared", "gruneisen_parameter": 0.3, "slope_cm-1_per_GPa": 5.1, "kinetic_energy_and_motion": "O 83%, Se 16%; bends SeO₃ groups"}, {"frequency_cm-1": 518, "symmetry": "B1u", "allowed_in": "infrared", "gruneisen_parameter": 0.19, "slope_cm-1_per_GPa": 3.3, "kinetic_energy_and_motion": "O 83%, Se 16%; bends SeO₃ groups"}, {"frequency_cm-1": 648, "symmetry": "B2u", "allowed_in": "infrared", "gruneisen_parameter": 0.23, "slope_cm-1_per_GPa": 5.0, "kinetic_energy_and_motion": "O 83%, Se 17%; stretches Se–O antisymmetrically"}, {"frequency_cm-1": 648, "symmetry": "Au", "allowed_in": "neither Raman nor infrared", "gruneisen_parameter": 0.23, "slope_cm-1_per_GPa": 5.1, "kinetic_energy_and_motion": "O 83%, Se 17%; stretches Se–O antisymmetrically"}, {"frequency_cm-1": 692, "symmetry": "B3g", "allowed_in": "Raman", "gruneisen_parameter": 0.19, "slope_cm-1_per_GPa": 4.5, "kinetic_energy_and_motion": "O 86%; stretches Se–O antisymmetrically"}, {"frequency_cm-1": 695, "symmetry": "B1g", "allowed_in": "Raman", "gruneisen_parameter": 0.19, "slope_cm-1_per_GPa": 4.6, "kinetic_energy_and_motion": "O 86%; stretches Se–O antisymmetrically"}, {"frequency_cm-1": 725, "symmetry": "B1u", "allowed_in": "infrared", "gruneisen_parameter": 0.1, "slope_cm-1_per_GPa": 2.5, "kinetic_energy_and_motion": "O 85%; stretches Se–O antisymmetrically"}, {"frequency_cm-1": 754, "symmetry": "Ag", "allowed_in": "Raman", "gruneisen_parameter": 0.15, "slope_cm-1_per_GPa": 3.9, "kinetic_energy_and_motion": "O 86%; stretches Se–O antisymmetrically"}, {"frequency_cm-1": 773, "symmetry": "B3u", "allowed_in": "infrared", "gruneisen_parameter": 0.24, "slope_cm-1_per_GPa": 6.3, "kinetic_energy_and_motion": "O 87%; stretches Se–O antisymmetrically"}, {"frequency_cm-1": 820, "symmetry": "B2g", "allowed_in": "Raman", "gruneisen_parameter": 0.18, "slope_cm-1_per_GPa": 5.0, "kinetic_energy_and_motion": "O 88%; stretches Se–O"}, {"frequency_cm-1": 855, "symmetry": "B3u", "allowed_in": "infrared", "gruneisen_parameter": 0.02, "slope_cm-1_per_GPa": 0.7, "kinetic_energy_and_motion": "O 91%; stretches Se–O symmetrically"}, {"frequency_cm-1": 865, "symmetry": "B1u", "allowed_in": "infrared", "gruneisen_parameter": 0.11, "slope_cm-1_per_GPa": 3.2, "kinetic_energy_and_motion": "O 91%; stretches Se–O symmetrically"}, {"frequency_cm-1": 866, "symmetry": "Ag", "allowed_in": "Raman", "gruneisen_parameter": 0.09, "slope_cm-1_per_GPa": 2.7, "kinetic_energy_and_motion": "O 92%; stretches Se–O symmetrically"}, {"frequency_cm-1": 872, "symmetry": "B2g", "allowed_in": "Raman", "gruneisen_parameter": 0.07, "slope_cm-1_per_GPa": 2.2, "kinetic_energy_and_motion": "O 89%; stretches Se–O"}], "bulk_modulus_GPa": 30, "percent_change_of_axes_for_1_percent_of_volume": {"a": 0.96, "b": 0.13, "c": -0.09}}, "ground_state": {"method": "r²SCAN", "program": "our DFT code", "energy_above_hull_meV_per_atom": 0, "magnetic_order_without_4f_moments": "none"}, "notes_on_the_results": {"notes": ["A separate calculation of its harmonic spectrum, by frozen waves, found no imaginary mode at its own wavevectors."]}, "run_times": {"this_property": ["Our DFT code, r²SCAN relaxation in a fixed cell, 6 runs (24 atoms, 96 k-points): from 18 s (4 steps) to 51 s (6 steps) on 16 vCPUs, summing to 3.1 min.", "Our DFT code, r²SCAN DFPT Γ-point phonons with their ground state, 3 runs (24 atoms, 24 k-points): 3.8 to 7.5 min each on 16 vCPUs, summing to 17 min.", "Together these used 5.5 vCPU-hours."]}}